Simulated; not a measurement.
{"formula": "Ba3Zn2In4", "space_group": "C2/m", "property": "optical response and colour of a metal", "method": {"name": "r²SCAN", "program": "dft", "known_error": "In our tests on 21 metals, its reflectance near 633 nm missed the measured one by 4 percentage points in the median, but by 19 to 28 in copper, TiN and AuAl₂, and in an earlier test by 38 in VN."}, "notes": ["The spectrum is that of independent particles, without local fields or spin–orbit coupling. The free electrons' damping isn't calculated, but taken as 0.1 eV. The transitions between bands are smeared by 0.1 eV, and their lifetimes, which would smooth peaks and dips, are left out.", "A reflectance is a flat surface's at normal incidence, and the colour is that of its mirror reflection in daylight. They and ε are means over polarisations. The film is free-standing and has that mean ε, and the sunlight is AM1.5G. The sphere is far smaller than the wavelength, and a value for a range is a mean over photon energy. The dip is the lowest clear local minimum from 390 to 750 nm, and its place is only rough.", "The lowest plasmon is taken as the first energy at which ε₁ rises through zero with an ε₂ under 2, or under 5 if that zero is sharp. The strongest peak of energy loss can lie far higher. Over 8 eV ε₁ often grazes zero, so the plasmon can be many eV wide, and another zero could have counted. Its energy hasn't been tested against measurement."], "structure": {"cell": {"a": 12.146, "b": 5.04, "c": 9.83, "beta": 110.47}, "sites": [["Ba", "2a", 0, 0, 0], ["Ba", "4i", 0.3204, 0, 0.3511], ["Zn", "4i", 0.4071, 0, 0.7328], ["In", "4i", 0.0193, 0, 0.354], ["In", "4i", 0.2565, 0, 0.9139]], "relaxed_in": "r²SCAN", "starting_structure": "a calculated one from the Alexandria database"}, "values": {"unscreened_plasma_energy_of_free_electrons_eV": 1.83, "least_unscreened_plasma_energy_over_polarisations_eV": 1.48, "polarisation_of_plasmon_and_onset": "in the direction in which the crystal conducts best", "lowest_plasmon_eV": 10.34, "interband_onset_eV": null, "reflectance_percent": {"450 nm": 50, "550 nm": 57, "633 nm": 59, "650 nm": 59}, "permittivity_at_633_nm": {"ε1": -4.6, "ε2": 21}, "dip_in_reflectance": {"wavelength_nm": 470, "reflectance_percent": 49}, "interband_ε2": {"0.5 eV": 23, "0.75 eV": 26, "1 eV": 45, "1.25 eV": 41, "1.5 eV": 29, "2 eV": 20, "3 eV": 14, "5 eV": 3.6}, "plasmonic_quality_−ε1/ε2_at_633_nm": 0.22, "colour_CIELAB": {"L*": 80, "a*": 1, "b*": 6, "C*": 6}, "sunlight_absorbed_by_an_opaque_piece_percent": 42, "daylight_through_a_10_nm_film_percent": 27, "width_of_hyperbolic_range_eV": 0.0, "absorption_of_a_small_sphere_in_water_um2_per_um3": {"400 to 700 nm": 18, "700 to 1350 nm": 4.1}, "mean_interband_ε2_from_800_to_2500_nm": 34}, "ground_state": {"method": "r²SCAN", "program": "dft", "energy_above_hull_meV_per_atom": 41, "magnetic_order": "none"}, "notes_on_the_results": {"notes": ["The free electrons' plasma energy is 1.83 eV (2.0 at 20° from a, 1.9 along b and 1.5 at 40° from c). The plasmon is given for light polarised in the direction in which the crystal conducts best. That polarisation's ε₁ first rises through zero at 0.26 eV, but with an ε₂ of 31 that is too damped to count as a plasmon. The lowest zero that is sharp, or has little loss, is the plasmon at 10.34 eV.", "Up to 8 eV, the mean ε₂ of the transitions between bands has a local peak of 46 at 1.1 eV. For light polarised in the direction in which the crystal conducts best, the ε₂ of the transitions between bands is already over 1 at 0.3 eV, the lowest energy that is looked at, so no onset is given. A clear window, in which it stays under 1 just above the plasmon, is looked for only where the plasmon lies under 5 eV.", "The absorption of a small sphere of it in water has no strong, clear peak between 0.5 and 5 eV, but rises to 138 μm² per μm³ by 5 eV. The sphere's plasmon needs ε₁ near −3.5 and a small ε₂.", "From 1.23 eV to 1.75 eV, ε₁ is negative for one polarisation and positive for another, and that is the widest of several such stretches. But to count as hyperbolic it has to be larger in size than ε₂ in both, and no such range is 0.05 eV wide. Within that stretch it comes nearest at 1.64 eV, where ε is −3.3 + 27i at 33° from a and 3.4 + 29i at 12° from c."]}, "run_times": {"this_property": ["r²SCAN single point with independent-particle optics (9 atoms, 240 k-points, 145 bands, k·p interpolation between the k-points): 72 s on 16 vCPUs (AMD EPYC)."]}}